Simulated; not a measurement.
{"defect": "N in place of O", "place": "1.1 Å into the amorphous HfO₂ from interface 1, amorphous In₃GaZn₂O₈ under amorphous HfO₂", "stack": "amorphous HfO₂ on amorphous In₃GaZn₂O₈", "series": ["N on the O site in a stack of amorphous HfO₂ on amorphous In₃GaZn₂O₈, by its depth at interface 1, amorphous In₃GaZn₂O₈ under amorphous HfO₂"], "model": "The clean cell has 260 atoms and is 11.0 × 11.0 Å in the plane. It repeats 14 Å of amorphous In₃GaZn₂O₈ and 12 Å of amorphous HfO₂, with no vacuum. The periodic stack has 14 Å of amorphous In₃GaZn₂O₈ and 12 Å of amorphous HfO₂, with two abrupt interfaces and no hydrogen. Both glasses were melted and quenched together, with walls to keep their cations from mixing, on the learned potential NEP89, and then annealed on the learned potential PET-MAD, while a restraint kept the layers from polarising along the normal. This one was chosen from 8 that r²SCAN relaxed, by their energies, gaps, built-in fields and odd coordinations. It was quenched as InGaZnO₄, and In then replaced half of the Ga, evenly in depth and on the sites with more neighbours. r²SCAN aged it by keeping whichever of 812 local disturbances lowered it, and relaxed its atoms and its period at a fixed area. The glass rearranged on that replacement, with atoms moving by up to 2.3 Å, so a site may have other neighbours than in the InGaZnO₄ stack. The disorder of so small a cell leaves a built-in field of about 0.4 V/nm in the amorphous In₃GaZn₂O₈, in r²SCAN. It is one model of many possible local structures.", "method": "Plane-wave PAW DFT in our DFT code, with waves that fade out about a cutoff of 510 eV and end at 561, the one k-point (¼, ¼, ¼) and 0.01 eV of Gaussian smearing. The meta-GGA r²SCAN and the screened hybrid HSE06 each relaxed all the atoms, at a fixed lattice. The learned potential PET-MAD, which knows no charge, relaxed 48 starts near this site and proposed 17 forms. Rough neutral single points, and then the relaxed states' orbitals, suggested which charges could be stable with the Fermi level between about -0.4 and 3.9 eV on HSE06's scale below. No charge past ±4 was tried, nor past ±2 in a cell that differs from the clean one only by an O atom or an added H. This case is an exception, as its search went on to +5. r²SCAN relaxed the likeliest forms, and some that were built by rule, with the charge +5, +4, +3, +2, +1, 0 or −1. In each charge that it held, it also relaxed any new form among the lowest two that another learned potential found from those forms and 32 or more distortions. That search had two rounds, whose starts and forms are counted together, repeats included. The second had more and other distortions, and handed up to twice as many forms to r²SCAN. In the end each charge's Gaussian was moved across the layers from the defect's centre, by its fitted dipole over that charge and by 4 Å at most. The dipole was fitted again there, and that correction is the one used unless it gave a lower energy. The forms were then ranked again. HSE06 relaxed the lowest of them and further starts, with the charge +5, +4, +3, +2, +1, 0 or −1. Each charge's lowest state was then solved again, in every functional, with a free spin and a search for lower electronic states. A charge counts only if it stays at the defect. Its periodic images are removed by this study's own solution of Komsa and Pasquarello's model, with a Gaussian charge and a fitted dipole between layers of calculated permittivity, lined up at the far atoms. As a check, HSE06 relaxed each state again in a cell of twice the area, without that search. A layer's band edges are calculated apart, in the same functional on a k-mesh, and lined up by the potential at its inner atoms. They are the bulk material's, and lack a thin layer's confinement, though a monolayer's are those of the lone sheet. A crystal's have r²SCAN's shift from spin–orbit coupling, which nothing else has, and a glass's lie in the tails of its bands. No energy has vibrations or temperature.", "known_errors": "Against 10 measured levels of dangling bonds at Si and SiC under SiO₂, HSE06 was 0.58 eV off on average (28% of the gap). That failed our check, as it did no better between like cases than predicting no change. On Si its +1/0 levels were on average 0.31 eV too low (28%), and its 0/−1 levels 0.13 eV too high (12%). On SiC those of a C adatom over a second-layer C, which may not be the measured centre, were 2.01 eV too high (62%). Against 46 measured levels of main-group defects in bulk crystals, placed in the middle of such stacks' channels, HSE06 gave a value for 43, and was 0.13 eV off on average (7% of the gap). That missed our marks, but beat predicting no change between like cases. Against 24 measured levels of transition metals placed likewise, HSE06 was 0.18 eV off on average (13% of the gap). That passed our check. Against 9 measured levels in insulators, which are less surely assigned, HSE06 gave a value for 7, and was 0.54 eV off on average (8% of the insulator's calculated gap), mostly too low. That missed our marks, but beat predicting no change between like cases. Against 36 measured valence offsets at insulators, HSE06 was 0.73 eV off on average (36% of their size), mostly too low. That missed our marks, but beat predicting no change between like cases. HSE06's isotropic hyperfine couplings were a median of 22% from 9 measured ones. That missed our marks, but beat predicting no change between like cases. A 4×4 k-mesh moved r²SCAN's formation energies of seven defects by up to 0.03 eV (about 1%) in a stack on Si that is 12 Å wide, and a Si vacancy's by 0.18 eV (about 5%) in one of 11 Å. The search for forms had one round unless the method says two, and it can miss a lower one, above all in a glass. After one round, a harder search put some charge over 0.1 eV lower in r²SCAN in 18 of 70 random defects, by 0.55 eV on average (19% of those formation energies) and up to 1.3. After two, a third round did so in 8 of 50 others, by 0.47 eV on average (23% of those formation energies) and up to 1.0. A state with fewer than two unpaired electrons had our DFT code's light search for lower electronic states, and its standard one lowered none of 180 such states. In 139 defects, VASP's r²SCAN levels on the same structures differed by 0.02 eV on average (0.8% of the first layer's HSE06 gap).", "notes": ["In HSE06 these atoms have left their sites in the clean stack, by up to 2.4 Å: in charge +5 and +4, O218 and O242; in charge +3, O259; in charge +2 and +1, O242. The energies and levels of such a charge include that rearrangement.", "In charge +1 the atoms ended in different forms in HSE06 and r²SCAN, so part of their difference is one of structure.", "In a cell of twice the area, charge +3 relaxed to other bonds, which is part of its change there.", "The defect may have further levels in its own layer's wider gap, since a charge whose orbital lies in the bands of amorphous In₃GaZn₂O₈ can't be kept on it here.", "In r²SCAN charge +1 has another spin than in HSE06.", "In the cell of twice the area, the stack rearranged far from the defect in charge +5, so that gives no check."], "conventions": "Edges, levels and orbitals count from each functional's own valence edge of amorphous In₃GaZn₂O₈, where that layer comes nearest to the defect. A formation energy has the Fermi level there, and exchanges atoms with N₂ molecules and O₂ molecules. Atoms keep their numbers in the clean stack. The near atoms' places count from the defect's centre, with z across the layers. Each is at its periodic image nearest that, so a bond may cross the cell's edge. An IAO charge is an atom's charge in our DFT code's intrinsic atomic orbitals. A distortion includes any shift of whole layers against each other, which so small a cell can exaggerate.", "the_site_in_the_clean_stack_in_HSE06": {"atoms": [{"atom": "O109", "bonds_angstrom": ["Hf 1.973", "Zn 1.999", "Hf 2.302"], "bond_angles_degrees": [78.4, 128.3, 147.8]}]}, "band_edges_eV": {"HSE06": {"amorphous In₃GaZn₂O₈": {"valence": 0.0, "conduction": 2.26}, "amorphous HfO₂": {"valence": -0.43, "conduction": 5.13}}, "HISS": {"amorphous In₃GaZn₂O₈": {"valence": 0.0, "conduction": 3.19}, "amorphous HfO₂": {"valence": -0.47, "conduction": 5.88}}, "TASK": {"amorphous In₃GaZn₂O₈": {"valence": 0.0, "conduction": 2.07}, "amorphous HfO₂": {"valence": -0.6, "conduction": 4.72}}, "r²SCAN": {"amorphous In₃GaZn₂O₈": {"valence": 0.0, "conduction": 1.18}, "amorphous HfO₂": {"valence": -0.52, "conduction": 3.92}}}, "lowest held charges as the Fermi level rises through the gap of amorphous In₃GaZn₂O₈": {"HSE06": ["+5", "+4", "+2", "0", "−1"], "HISS": ["+5", "+4", "+2", "0", "−1"], "TASK": ["+5", "+4", "+2", "0", "−1"], "r²SCAN": ["+5", "+4", "+2", "0"]}, "charge_transition_levels": [{"charges": "+5/+4", "eV": {"HSE06": 1.15, "HISS": 1.46, "TASK": 0.33, "r²SCAN": 0.27}, "against amorphous In₃GaZn₂O₈": {"in the gap": ["HSE06", "HISS", "TASK", "r²SCAN"]}, "in_HSE06": {"both_charges_can_be_the_lowest": true, "note": "The two charges differ in their bonds, so the distortion and any relaxation energy include that rebonding, which may have a barrier.", "from the edges of amorphous In₃GaZn₂O₈, eV": {"over_valence": 1.15, "under_conduction": 1.11}, "from the edges of amorphous HfO₂, eV": {"over_valence": 1.58, "under_conduction": 3.98}}}, {"charges": "+4/+3", "eV": {"HSE06": 1.91, "HISS": 2.47, "TASK": 0.64, "r²SCAN": 0.8}, "against amorphous In₃GaZn₂O₈": {"in the gap": ["HSE06", "HISS", "TASK", "r²SCAN"]}, "in_HSE06": {"both_charges_can_be_the_lowest": false, "mass_weighted_distortion_angstrom_root_u": 28.1, "note": "The two charges differ in their bonds, so the distortion and any relaxation energy include that rebonding, which may have a barrier.", "from the edges of amorphous In₃GaZn₂O₈, eV": {"over_valence": 1.91, "under_conduction": 0.35}, "from the edges of amorphous HfO₂, eV": {"over_valence": 2.34, "under_conduction": 3.21}, "eV in a cell of twice the area": 1.97}}, {"charges": "+4/+2", "eV": {"HSE06": 1.58, "HISS": 2.08, "TASK": 0.57, "r²SCAN": 0.58}, "against amorphous In₃GaZn₂O₈": {"in the gap": ["HSE06", "HISS", "TASK", "r²SCAN"]}, "in_HSE06": {"both_charges_can_be_the_lowest": true, "mass_weighted_distortion_angstrom_root_u": 20.0, "note": "The two charges differ in their bonds, so the distortion and any relaxation energy include that rebonding, which may have a barrier.", "from the edges of amorphous In₃GaZn₂O₈, eV": {"over_valence": 1.58, "under_conduction": 0.68}, "from the edges of amorphous HfO₂, eV": {"over_valence": 2.0, "under_conduction": 3.55}, "eV in a cell of twice the area": 1.61}}, {"charges": "+3/+2", "eV": {"HSE06": 1.24, "HISS": 1.69, "TASK": 0.49, "r²SCAN": 0.36}, "against amorphous In₃GaZn₂O₈": {"in the gap": ["HSE06", "HISS", "TASK", "r²SCAN"]}, "in_HSE06": {"both_charges_can_be_the_lowest": false, "mass_weighted_distortion_angstrom_root_u": 29.1, "note": "The two charges differ in their bonds, so the distortion and any relaxation energy include that rebonding, which may have a barrier.", "from the edges of amorphous In₃GaZn₂O₈, eV": {"over_valence": 1.24, "under_conduction": 1.02}, "from the edges of amorphous HfO₂, eV": {"over_valence": 1.67, "under_conduction": 3.89}, "eV in a cell of twice the area": 1.25}}, {"charges": "+2/+1", "eV": {"HSE06": 2.13, "HISS": 2.76, "TASK": 1.0, "r²SCAN": 1.19}, "against amorphous In₃GaZn₂O₈": {"in the gap": ["HSE06", "HISS", "TASK"], "over the conduction edge": ["r²SCAN"]}, "in_HSE06": {"both_charges_can_be_the_lowest": false, "mass_weighted_distortion_angstrom_root_u": 10.2, "note": "The two charges differ in their bonds, so the distortion and any relaxation energy include that rebonding, which may have a barrier.", "from the edges of amorphous In₃GaZn₂O₈, eV": {"over_valence": 2.13, "under_conduction": 0.13}, "from the edges of amorphous HfO₂, eV": {"over_valence": 2.56, "under_conduction": 3.0}, "at the fixed atoms of charge +1": {"vertical_level_eV": -0.01, "relaxation_energy_eV": 2.15}, "eV in a cell of twice the area": 2.08}}, {"charges": "+2/0", "eV": {"HSE06": 1.76, "HISS": 2.19, "TASK": 0.69, "r²SCAN": 0.81}, "against amorphous In₃GaZn₂O₈": {"in the gap": ["HSE06", "HISS", "TASK", "r²SCAN"]}, "in_HSE06": {"both_charges_can_be_the_lowest": true, "mass_weighted_distortion_angstrom_root_u": 16.7, "note": "The two charges differ in their bonds, so the distortion and any relaxation energy include that rebonding, which may have a barrier.", "from the edges of amorphous In₃GaZn₂O₈, eV": {"over_valence": 1.76, "under_conduction": 0.51}, "from the edges of amorphous HfO₂, eV": {"over_valence": 2.18, "under_conduction": 3.37}, "eV in a cell of twice the area": 1.72}}, {"charges": "+1/0", "eV": {"HSE06": 1.38, "HISS": 1.62, "TASK": 0.38, "r²SCAN": 0.42}, "against amorphous In₃GaZn₂O₈": {"in the gap": ["HSE06", "HISS", "TASK", "r²SCAN"]}, "in_HSE06": {"both_charges_can_be_the_lowest": false, "mass_weighted_distortion_angstrom_root_u": 12.9, "note": "The two charges differ in their bonds, so the distortion and any relaxation energy include that rebonding, which may have a barrier.", "from the edges of amorphous In₃GaZn₂O₈, eV": {"over_valence": 1.38, "under_conduction": 0.88}, "from the edges of amorphous HfO₂, eV": {"over_valence": 1.81, "under_conduction": 3.75}, "at the fixed atoms of charge 0": {"vertical_level_eV": -0.15, "relaxation_energy_eV": 1.54}, "eV in a cell of twice the area": 1.36}}, {"charges": "0/−1", "eV": {"HSE06": 2.16, "HISS": 2.83, "TASK": 1.26, "r²SCAN": 1.29}, "against amorphous In₃GaZn₂O₈": {"in the gap": ["HSE06", "HISS", "TASK"], "over the conduction edge": ["r²SCAN"]}, "in_HSE06": {"both_charges_can_be_the_lowest": true, "mass_weighted_distortion_angstrom_root_u": 4.9, "from the edges of amorphous In₃GaZn₂O₈, eV": {"over_valence": 2.16, "under_conduction": 0.11}, "from the edges of amorphous HfO₂, eV": {"over_valence": 2.58, "under_conduction": 2.97}, "at the fixed atoms of charge −1": {"vertical_level_eV": 0.84, "relaxation_energy_eV": 1.31}, "eV in a cell of twice the area": 2.11}}], "U = E(q+1) + E(q−1) − 2E(q), in eV, by q": {"+3": {"HSE06": -0.67, "HISS": -0.79, "TASK": -0.15, "r²SCAN": -0.44}, "+2": {"HSE06": 0.89, "TASK": 0.51, "r²SCAN": 0.83}, "+1": {"HSE06": -0.75, "HISS": -1.13, "TASK": -0.62}, "0": {"HSE06": 0.77, "HISS": 1.21, "TASK": 0.89, "r²SCAN": 0.86}}, "charge_states": [{"charge": "+5", "in_HSE06": {"net_spin_moment_mu_B": 0, "atoms": [{"atom": "N261", "bonds_angstrom": {"O82": 1.207, "O242": 1.258, "Hf171": 2.349}, "bond_angles_degrees": [113.6, 117.3, 129.1], "iao_charge": 0.36}, {"atom": "In9", "bonds_angstrom": {"O132": 2.086, "O260": 2.098, "O65": 2.106, "O83": 2.306, "O121": 2.315, "O250": 2.321}, "iao_charge": 1.17, "iao_charge_in_the_clean_stack": 1.18}, {"atom": "O218", "bonds_angstrom": {"Ga20": 1.967, "Zn58": 1.997, "In15": 2.072, "In21": 2.322}, "bond_angles_degrees": [93.1, 95.4, 107.6, 109.7, 125.3, 126.7], "iao_charge": -0.89, "iao_charge_in_the_clean_stack": -0.91}, {"atom": "In15", "bonds_angstrom": {"O182": 2.07, "O218": 2.072, "O195": 2.086, "O237": 2.109, "O250": 2.467}, "iao_charge": 1.17, "iao_charge_in_the_clean_stack": 1.16}, {"atom": "O82", "bonds_angstrom": {"N261": 1.207}, "iao_charge": -0.32, "iao_charge_in_the_clean_stack": -0.92}, {"atom": "Ga20", "bonds_angstrom": {"O197": 1.887, "O83": 1.911, "O218": 1.967, "O112": 1.989, "O227": 2.019}, "iao_charge": 1.05, "iao_charge_in_the_clean_stack": 1.03}, {"atom": "In21", "bonds_angstrom": {"O85": 2.022, "O227": 2.116, "O237": 2.145, "O213": 2.154, "O218": 2.322}, "iao_charge": 1.22, "iao_charge_in_the_clean_stack": 1.2}, {"atom": "In34", "bonds_angstrom": {"O188": 2.028, "O209": 2.083, "O196": 2.144, "O115": 2.214, "O95": 2.323}, "iao_charge": 1.21, "iao_charge_in_the_clean_stack": 1.19}], "new_bonds_angstrom": {"In21–O218": 2.32, "Zn58–O218": 2.0, "Zn60–O114": 2.06, "Zn60–O213": 2.15, "O82–N261": 1.21, "Hf171–N261": 2.35, "O242–N261": 1.26}, "broken_bonds_angstrom": {"In9–O218": 3.67, "In15–O82": 3.42, "Ga20–O82": 4.88, "In21–O82": 2.53, "In34–O114": 3.13, "Zn42–O218": 4.41, "Zn58–O82": 3.63, "Zn60–O242": 2.66, "Hf178–O242": 3.83}, "largest_move_of_a_host_atom_angstrom": {"within 5 Å": 2.84, "beyond": 0.52}, "localised_orbitals": [{"eV": 2.24, "spin": "both", "filling": 0.0, "share_on_the_near_atoms": 0.59, "largest_shares": {"N261": 0.26, "O242": 0.1}}], "included_correction_for_periodic_images_eV": 1.27, "near_atoms_angstrom": {"N261": [-0.32, -0.22, 0.29], "O242": [-0.25, 1.03, 0.43], "O82": [-1.1, -0.64], "Hf171": [1.18, -1.39, 1.66], "Hf147": [1.12, 2.23, -0.87], "O259": [-0.29, 1.51, -2.17], "O136": [2.59, -0.09, 0.92], "O182": [1.82, -2.09, -0.58], "Zn60": [-2.09, 1.3, -1.49], "O255": [-1.95, -0.14, 2.33], "Zn55": [3.06, -0.57, -0.91], "O63": [2.47, 1.17, -1.79], "O89": [2.07, 2.52, 0.84], "O214": [-0.25, 3.23], "O190": [-0.54, -2.6, 2.1], "O72": [-3.38, 0.92, -0.11], "In15": [-2.55, -2.44], "Zn58": [0.34, 0.4, -3.7], "In21": [-2.21, -2.12, -2.26], "O218": [-0.37, -1.45, -3.52], "O237": [-0.68, -3.45, -1.56], "O213": [-3.26, -0.25, -2.41], "O85": [-3.65, -3.18, -1.32], "O132": [1.95, 0.64, -4.66], "O250": [2.86, -3.89], "O195": [2.24, -4.22, -2.23], "O227": [-2.32, -3.24, -4.05], "Ga20": [-1.2, -2.02, -5.21], "O197": [-2.56, -0.79, -5.65], "In9": [2.3, -5.97], "O83": [0.04, -1.17, -6.39], "O209": [-4.21, 1.84, -5.43], "O112": [-0.85, -3.83, -5.95], "O196": [-1.35, 4.33, -5.54], "O121": [4.53, -0.4, -5.72], "O95": [-3.35, 5.26, -4.11], "In34": [-3.38, 3.7, -5.83], "O65": [2.34, 0.5, -7.5], "O260": [2.37, -2.72, -7.09], "O115": [-2.35, 2.41, -7.3], "O188": [-5.14, 4.31, -6.65]}}}, {"charge": "+4", "formation_energy_eV": {"HSE06": -1.75, "HISS": -3.54, "r²SCAN": 2.07}, "in_HSE06": {"net_spin_moment_mu_B": 1, "atoms": [{"atom": "N261", "bonds_angstrom": {"O82": 1.296, "O242": 1.345, "Hf171": 2.213}, "bond_angles_degrees": [111.8, 115.5, 131.6], "iao_charge": 0.11}, {"atom": "In9", "bonds_angstrom": {"O132": 2.091, "O260": 2.107, "O65": 2.12, "O121": 2.25, "O83": 2.254, "O250": 2.357}, "iao_charge": 1.17, "iao_charge_in_the_clean_stack": 1.18}, {"atom": "O218", "bonds_angstrom": {"Ga20": 1.962, "Zn58": 1.991, "In15": 2.069, "In21": 2.331}, "bond_angles_degrees": [93.6, 94.3, 109.2, 110.6, 123.9, 125.2], "iao_charge": -0.89, "iao_charge_in_the_clean_stack": -0.91}, {"atom": "In15", "bonds_angstrom": {"O182": 2.063, "O218": 2.069, "O195": 2.093, "O237": 2.108, "O250": 2.417}, "iao_charge": 1.18, "iao_charge_in_the_clean_stack": 1.16}, {"atom": "O82", "bonds_angstrom": {"N261": 1.296, "Zn60": 2.056, "In21": 2.29}, "bond_angles_degrees": [96.0, 101.3, 159.8], "iao_charge": -0.54, "iao_charge_in_the_clean_stack": -0.92}, {"atom": "Ga20", "bonds_angstrom": {"O197": 1.87, "O83": 1.919, "O218": 1.962, "O112": 1.979, "O227": 1.996}, "iao_charge": 1.05, "iao_charge_in_the_clean_stack": 1.03}, {"atom": "Zn42", "bonds_angstrom": {"O235": 1.895, "O260": 1.996, "O249": 2.007, "O112": 2.117}, "bond_angles_degrees": [94.3, 99.1, 109.6, 116.8, 117.4, 120.6], "iao_charge": 1.51, "iao_charge_in_the_clean_stack": 1.53}, {"atom": "Zn58", "bonds_angstrom": {"O132": 1.902, "O79": 1.979, "O218": 1.991, "O259": 2.036}, "bond_angles_degrees": [84.1, 101.3, 103.4, 111.9, 115.3, 129.3], "iao_charge": 1.53, "iao_charge_in_the_clean_stack": 1.53}], "new_bonds_angstrom": {"In21–O218": 2.33, "Zn58–O218": 1.99, "Zn60–O82": 2.06, "Zn60–O213": 2.08, "O82–N261": 1.3, "Hf171–N261": 2.21, "O242–N261": 1.34}, "broken_bonds_angstrom": {"In9–O218": 3.63, "In15–O82": 3.34, "Ga20–O82": 4.72, "Zn42–O218": 4.42, "Zn58–O82": 3.57, "Hf178–O242": 3.83}, "largest_move_of_a_host_atom_angstrom": {"within 5 Å": 2.71, "beyond": 0.32}, "hirshfeld_spins": {"N261": 0.51, "O82": 0.23, "O242": 0.14}, "hyperfine_couplings_MHz": [{"atom": "O82", "isotope": "O-17", "isotropic": -28.1, "principal_values": [-111.7, 12.6, 14.8]}, {"atom": "N261", "isotope": "N-14", "isotropic": 37.4, "principal_values": [1.0, 2.1, 109.1]}, {"atom": "O242", "isotope": "O-17", "isotropic": -17.3, "principal_values": [-65.6, 5.3, 8.3]}, {"atom": "Hf147", "isotope": "Hf-177", "isotropic": 25.3, "principal_values": [23.9, 24.2, 27.7]}], "localised_orbitals": [{"eV": 0.21, "spin": "up", "filling": 1.0, "share_on_the_near_atoms": 0.96, "largest_shares": {"N261": 0.43, "O82": 0.25, "O242": 0.18}}, {"eV": 3.36, "spin": "down", "filling": 0.0, "share_on_the_near_atoms": 0.9, "largest_shares": {"N261": 0.41, "O82": 0.18, "O242": 0.11, "Hf171": 0.08}}], "included_correction_for_periodic_images_eV": 0.82, "near_atoms_angstrom": {"N261": [-0.2, 0.19], "O242": [-0.29, 1.02, 0.35], "O82": [-1.1, -0.75, -0.64], "Hf171": [1.14, -1.36, 1.61], "Zn60": [-1.95, 1.0, -1.28], "Hf147": [1.04, 2.17, -0.85], "O136": [2.62, -0.1, 0.93], "O259": [-0.44, 1.66, -2.25], "O182": [1.87, -2.13, -0.6], "O255": [-1.98, -0.14, 2.35], "O63": [2.35, 1.11, -1.82], "Zn55": [3.05, -0.57, -0.92], "O214": [0.93, -0.24, 3.21], "O89": [2.08, 2.52, 0.82], "O190": [-0.57, -2.62, 2.11], "O72": [-3.42, 0.96, -0.09], "In15": [1.06, -2.55, -2.44], "In21": [-2.11, -2.1, -2.19], "Zn58": [0.36, 0.44, -3.67], "O218": [-1.43, -3.51], "O237": [-0.61, -3.51, -1.58], "O79": [1.25, -4.85], "O132": [1.97, 0.64, -4.67], "O250": [2.87, -1.82, -3.87], "O195": [2.27, -4.25, -2.23], "O227": [-2.25, -3.18, -4.01], "Ga20": [-1.14, -2.01, -5.19], "O197": [-2.49, -0.81, -5.68], "In9": [2.3, -5.99], "O83": [0.09, -1.17, -6.39], "O112": [-0.82, -3.81, -5.95], "O121": [4.48, -0.45, -5.73], "O249": [2.21, -5.03, -5.1], "O65": [2.33, 0.52, -7.52], "Zn42": [1.15, -4.22, -6.6], "O260": [2.39, -2.74, -7.1], "O235": [0.6, -5.39, -7.99]}}, "change of HSE06's formation energy in a cell of twice the area, eV": 0.02, "higher_forms_without_the_electronic_search": {"HSE06": [{"eV_higher": 0.09, "net_spin_moment_mu_B": 1, "new_bonds_angstrom": {"In21–O218": 2.34, "Zn58–O218": 1.99, "Zn60–O82": 2.15, "Zn60–O114": 2.18, "Zn60–O213": 2.18, "O82–N261": 1.29, "Hf171–N261": 2.23, "O242–N261": 1.35}, "broken_bonds_angstrom": {"In9–O218": 3.63, "In15–O82": 3.38, "Ga20–O82": 4.69, "In34–O114": 3.07, "Zn42–O218": 4.37, "Zn58–O82": 3.49, "Zn60–O242": 2.5, "Hf178–O242": 3.81}}], "r²SCAN": [{"eV_higher": 0.1, "net_spin_moment_mu_B": 1, "new_bonds_angstrom": {"In21–O218": 2.33, "Zn58–O218": 1.98, "Zn60–O82": 2.15, "Zn60–O114": 2.2, "Zn60–O213": 2.19, "O82–N261": 1.3, "Hf171–N261": 2.23, "O242–N261": 1.37}, "broken_bonds_angstrom": {"In15–O82": 3.41, "Ga20–O82": 4.7, "In34–O114": 3.01, "Zn42–O218": 4.39, "Zn58–O82": 3.5, "Zn60–O242": 2.52, "Hf178–O242": 3.77}}, {"eV_higher": 0.81, "net_spin_moment_mu_B": 1, "new_bonds_angstrom": {"Zn58–O218": 2.15, "Zn60–O82": 2.05, "Zn60–O213": 2.12, "O90–Hf147": 2.33, "Hf171–N261": 2.28, "O242–N261": 1.28, "O255–N261": 1.47}, "broken_bonds_angstrom": {"Ga20–O82": 3.49, "Zn42–O218": 3.36, "Zn48–O90": 3.3, "Zn58–O259": 3.03, "Hf178–O242": 3.66}}, {"eV_higher": 0.89, "net_spin_moment_mu_B": 1, "new_bonds_angstrom": {"In2–O218": 2.29, "In5–O218": 2.23, "In5–O260": 2.36, "Zn55–O84": 2.2, "Zn55–O229": 2.24, "Zn58–O63": 1.97, "Zn60–O114": 1.9, "Hf144–O195": 2.35, "Hf171–N261": 2.33, "O259–N261": 1.15}, "broken_bonds_angstrom": {"In2–O91": 2.58, "In5–O195": 3.59, "Ga20–O218": 2.99, "In23–O259": 4.93, "In34–O114": 3.48, "Zn55–O63": 3.48, "Zn58–O259": 3.47, "Zn60–O259": 2.67, "Hf147–O259": 3.4, "Hf170–O229": 3.01}}]}}, {"charge": "+3", "formation_energy_eV": {"r²SCAN": 2.87}, "in_HSE06": {"net_spin_moment_mu_B": 2, "atoms": [{"atom": "N261", "bonds_angstrom": {"O259": 1.224, "Hf171": 2.218, "Hf147": 2.846}, "bond_angles_degrees": [93.4, 112.0, 152.2], "iao_charge": -0.12}, {"atom": "O259", "bonds_angstrom": {"N261": 1.224, "Zn60": 2.233, "In21": 2.495}, "bond_angles_degrees": [102.9, 115.2, 136.5], "iao_charge": -0.33, "iao_charge_in_the_clean_stack": -1.06}, {"atom": "In2", "bonds_angstrom": {"O90": 2.112, "O78": 2.116, "O249": 2.161, "O195": 2.179, "O212": 2.223, "O218": 2.267}, "iao_charge": 1.21, "iao_charge_in_the_clean_stack": 1.17}, {"atom": "O91", "bonds_angstrom": {"Hf147": 1.909, "Hf144": 2.103}, "bond_angles_degrees": [133.2], "iao_charge": -0.74, "iao_charge_in_the_clean_stack": -0.8}, {"atom": "In5", "bonds_angstrom": {"O250": 2.05, "O105": 2.058, "O249": 2.14, "O218": 2.198, "O260": 2.425, "O191": 2.488}, "iao_charge": 1.19, "iao_charge_in_the_clean_stack": 1.2}, {"atom": "O195", "bonds_angstrom": {"Hf143": 2.071, "In2": 2.179, "In15": 2.207, "Hf144": 2.309}, "bond_angles_degrees": [92.8, 94.3, 99.5, 99.7, 105.9, 150.1], "iao_charge": -0.8, "iao_charge_in_the_clean_stack": -0.85}, {"atom": "In9", "bonds_angstrom": {"O132": 2.042, "O65": 2.086, "O260": 2.13, "O250": 2.211, "O83": 2.285, "O121": 2.46}, "iao_charge": 1.18, "iao_charge_in_the_clean_stack": 1.18}, {"atom": "O218", "bonds_angstrom": {"In15": 2.049, "In5": 2.198, "In2": 2.267, "Zn42": 2.279}, "bond_angles_degrees": [80.6, 87.8, 94.4, 101.8, 110.0, 160.8], "iao_charge": -0.91, "iao_charge_in_the_clean_stack": -0.91}], "new_bonds_angstrom": {"In2–O218": 2.27, "In5–O218": 2.2, "In5–O260": 2.42, "In21–O259": 2.49, "Zn55–O84": 2.18, "Zn55–O229": 2.19, "Zn58–O63": 1.97, "Zn60–O114": 1.97, "Hf144–O195": 2.31, "Hf147–N261": 2.85, "Hf171–N261": 2.22, "O259–N261": 1.22}, "broken_bonds_angstrom": {"In2–O91": 2.68, "In5–O195": 3.64, "In9–O218": 3.44, "Ga20–O218": 3.06, "In23–O259": 4.63, "In34–O114": 3.51, "Zn55–O63": 3.49, "Zn58–O259": 3.14, "Hf147–O259": 3.16, "Hf170–O229": 3.05}, "largest_move_of_a_host_atom_angstrom": {"within 5 Å": 2.36, "beyond": 0.93}, "hirshfeld_spins": {"N261": 1.11, "O259": 0.57}, "hyperfine_couplings_MHz": [{"atom": "O259", "isotope": "O-17", "isotropic": -27.3, "principal_values": [-59.8, -46.9, 24.6]}, {"atom": "N261", "isotope": "N-14", "isotropic": 23.2, "principal_values": [-11.7, 37.6, 43.7]}, {"atom": "Hf171", "isotope": "Hf-177", "isotropic": 7.8, "principal_values": [5.6, 7.7, 10.3]}, {"atom": "O136", "isotope": "O-17", "isotropic": -4.1, "principal_values": [-8.5, -2.0, -2.0]}], "localised_orbitals": [{"eV": -0.64, "spin": "up", "filling": 1.0, "share_on_the_near_atoms": 0.88, "largest_shares": {"N261": 0.41, "O259": 0.26}}, {"eV": -0.1, "spin": "up", "filling": 1.0, "largest_shares": {"N261": 0.49, "O259": 0.32}}, {"eV": 2.84, "spin": "down", "filling": 0.0, "share_on_the_near_atoms": 0.92, "largest_shares": {"N261": 0.45, "O259": 0.21, "Hf171": 0.08}}, {"eV": 3.8, "spin": "down", "filling": 0.0, "share_on_the_near_atoms": 0.73, "largest_shares": {"N261": 0.36, "Hf171": 0.09}}], "included_correction_for_periodic_images_eV": 0.4, "near_atoms_angstrom": {"N261": [-0.23, 0.05], "O259": [-1.02, -0.3, -0.88], "Hf171": [1.03, -1.35, 1.54], "Hf147": [0.74, 2.3], "O136": [2.44, 0.0, 0.9], "O242": [-1.11, 2.41, 0.2], "O63": [1.41, 1.29, -2.09], "O182": [1.78, -2.22, -0.55], "Zn60": [-2.33, 1.51], "O255": [-1.94, -0.18, 2.36], "O214": [0.89, -0.28, 3.2], "O190": [-0.6, -2.6, 2.12], "O89": [2.06, 2.64, 0.88], "Zn55": [3.36, -1.1, -0.45], "Zn58": [0.44, 0.43, -3.57], "O72": [-3.6, 0.58, 0.08], "O82": [-0.49, -1.28, -3.44], "In15": [0.94, -2.61, -2.46], "In21": [-2.3, -2.0, -2.19], "O91": [0.55, 3.97, -1.45], "Hf143": [2.67, -4.09, 0.08], "O195": [1.73, -4.53, -1.71], "O132": [1.9, 0.8, -4.74], "Hf144": [-0.33, -5.19, -0.91], "O250": [3.04, -1.64, -4.03], "O90": [1.22, 3.36, -4.31], "O218": [1.23, -3.6, -4.23], "O78": [3.36, 4.22, -3.02], "O212": [-0.58, 5.45, -3.14], "In9": [2.3, -0.81, -5.94], "O83": [0.07, -1.08, -6.37], "In2": [1.6, 5.28, -3.53], "In5": [3.35, -3.51, -4.81], "O191": [4.8, -4.16], "O121": [4.69, -0.28, -5.78], "Zn42": [1.04, -4.18, -6.43], "O260": [2.52, -2.68, -6.93], "O65": [2.38, 0.55, -7.52], "O249": [2.42, -5.31, -5.49], "O105": [5.0, -4.4, -5.66]}}, "change of HSE06's formation energy in a cell of twice the area, eV": 0.07, "higher_forms_without_the_electronic_search": {"HSE06": [{"eV_higher": 0.2, "net_spin_moment_mu_B": 2, "new_bonds_angstrom": {"In2–O218": 2.28, "In5–O218": 2.2, "In5–O260": 2.48, "Zn58–O63": 2.07, "Zn60–O114": 1.94, "Hf144–O195": 2.28, "Hf147–N261": 2.73, "Hf171–N261": 2.24, "O259–N261": 1.22}, "broken_bonds_angstrom": {"In2–O91": 2.74, "In5–O195": 3.64, "In9–O218": 3.43, "Ga20–O218": 3.06, "In23–O259": 4.57, "In26–O211": 2.69, "In34–O114": 3.52, "Zn58–O259": 3.14, "Hf147–O259": 3.11, "Hf170–O229": 2.95}}], "r²SCAN": [{"eV_higher": 0.14, "net_spin_moment_mu_B": 2, "new_bonds_angstrom": {"In2–O218": 2.26, "In5–O218": 2.22, "In5–O260": 2.41, "In21–O259": 2.48, "In23–O91": 2.48, "Zn58–O63": 2.07, "Zn60–O114": 1.93, "Hf144–O195": 2.29, "Hf147–N261": 2.68, "Hf171–N261": 2.24, "O259–N261": 1.24}, "broken_bonds_angstrom": {"In2–O91": 2.79, "In5–O195": 3.66, "Ga20–O218": 3.03, "In23–O259": 4.54, "In26–O211": 2.71, "In34–O114": 3.5, "Zn58–O259": 3.17, "Hf147–O259": 3.1, "Hf170–O229": 2.97}}, {"net_spin_moment_mu_B": 0, "new_bonds_angstrom": {"In2–O218": 2.25, "In5–O218": 2.22, "In5–O260": 2.38, "In23–O91": 2.46, "Zn55–O84": 2.19, "Zn55–O229": 2.23, "Zn58–O63": 1.97, "Zn60–O114": 1.94, "Hf144–O195": 2.31, "Hf147–N261": 2.41, "Hf171–N261": 2.32, "O259–N261": 1.23}, "broken_bonds_angstrom": {"In2–O91": 2.81, "In5–O195": 3.67, "Ga20–O218": 3.02, "In23–O259": 4.57, "In34–O114": 3.44, "Zn55–O63": 3.41, "Zn58–O259": 3.2, "Hf147–O259": 3.01, "Hf170–O229": 3.03}}, {"eV_higher": 0.4, "net_spin_moment_mu_B": 0, "new_bonds_angstrom": {"In21–O218": 2.34, "Zn58–O218": 1.98, "Zn60–O82": 1.98, "Zn60–O213": 2.13, "O82–N261": 1.44, "Hf171–N261": 2.2, "O242–N261": 1.47}, "broken_bonds_angstrom": {"In15–O82": 3.35, "Ga20–O82": 4.71, "Zn42–O218": 4.39, "Zn58–O82": 3.54, "Hf178–O242": 3.67}}, {"eV_higher": 1.85, "net_spin_moment_mu_B": 0, "new_bonds_angstrom": {"In5–O260": 2.36, "Zn55–O229": 2.21, "Zn60–O213": 1.92, "Zn60–N261": 1.85, "O136–Hf147": 2.57, "Hf144–O195": 2.68, "Hf147–N261": 2.13, "O242–N261": 1.45, "O259–N261": 1.5}, "broken_bonds_angstrom": {"In5–O195": 3.29, "Zn60–O242": 2.7, "Zn60–O259": 2.65, "Hf170–O229": 3.41, "Hf172–O201": 3.06}}, {"eV_higher": 1.94, "net_spin_moment_mu_B": 0, "new_bonds_angstrom": {"In5–O260": 2.38, "Zn58–O63": 2.13, "Zn60–O255": 1.98, "Zn60–N261": 2.02, "Hf144–O195": 2.47, "Hf147–N261": 2.43, "Hf171–N261": 2.3, "O259–N261": 1.28}, "broken_bonds_angstrom": {"In5–O195": 3.41, "In23–O259": 4.75, "Zn58–O259": 2.96, "Hf147–O259": 3.04}}]}}, {"charge": "+2", "formation_energy_eV": {"HSE06": 1.4, "HISS": 0.62, "r²SCAN": 3.23}, "in_HSE06": {"net_spin_moment_mu_B": 1, "atoms": [{"atom": "N261", "bonds_angstrom": {"O242": 1.359, "Zn60": 1.978, "Hf171": 2.172}, "bond_angles_degrees": [71.7, 97.9, 166.9], "iao_charge": -0.47}, {"atom": "Zn48", "bonds_angstrom": {"O66": 1.926, "O80": 1.945, "O132": 2.016, "O65": 2.022}, "bond_angles_degrees": [86.0, 87.8, 89.5, 109.3, 129.4, 141.7], "iao_charge": 1.52, "iao_charge_in_the_clean_stack": 1.53}, {"atom": "O90", "bonds_angstrom": {"In2": 2.082, "In23": 2.115, "In28": 2.186, "Hf147": 2.432}, "bond_angles_degrees": [91.0, 95.2, 97.3, 99.7, 103.0, 158.4], "iao_charge": -0.88}, {"atom": "Zn60", "bonds_angstrom": {"O72": 1.893, "O259": 1.916, "N261": 1.978, "O213": 2.025}, "bond_angles_degrees": [81.7, 96.7, 111.2, 113.6, 127.5, 129.7], "iao_charge": 1.5, "iao_charge_in_the_clean_stack": 1.52}, {"atom": "O242", "bonds_angstrom": {"N261": 1.359, "Hf171": 2.17, "Hf147": 2.235}, "bond_angles_degrees": [71.8, 129.7, 142.7], "iao_charge": -0.42, "iao_charge_in_the_clean_stack": -0.89}, {"atom": "Hf178", "bonds_angstrom": {"O88": 1.925, "O137": 2.045, "O113": 2.127, "O97": 2.178, "O193": 2.239, "O252": 2.301, "O117": 2.433}, "iao_charge": 1.5, "iao_charge_in_the_clean_stack": 1.48}], "new_bonds_angstrom": {"Zn60–O213": 2.03, "Zn60–N261": 1.98, "O90–Hf147": 2.43, "Hf171–O242": 2.17, "Hf171–N261": 2.17, "O242–N261": 1.36}, "broken_bonds_angstrom": {"Zn48–O90": 3.13, "Zn60–O242": 2.55, "Hf178–O242": 4.63}, "largest_move_of_a_host_atom_angstrom": {"within 5 Å": 2.4, "beyond": 0.83}, "hirshfeld_spins": {"N261": 0.65, "O242": 0.24}, "hyperfine_couplings_MHz": [{"atom": "O242", "isotope": "O-17", "isotropic": -27.0, "principal_values": [-111.3, 12.9, 17.4]}, {"atom": "N261", "isotope": "N-14", "isotropic": 32.9, "principal_values": [-7.2, -4.2, 110.2]}, {"atom": "Zn60", "isotope": "Zn-67", "isotropic": -20.6, "principal_values": [-22.9, -20.5, -18.3]}, {"atom": "Hf171", "isotope": "Hf-177", "isotropic": -14.8, "principal_values": [-15.7, -15.1, -13.6]}], "localised_orbitals": [{"eV": -0.49, "spin": "up", "filling": 1.0, "share_on_the_near_atoms": 0.86, "largest_shares": {"N261": 0.34, "O242": 0.18, "O136": 0.08, "Zn60": 0.07}}, {"eV": -0.21, "spin": "down", "filling": 1.0, "share_on_the_near_atoms": 0.91, "largest_shares": {"N261": 0.38, "O242": 0.2, "Zn60": 0.08, "O136": 0.07}}, {"eV": -0.1, "spin": "up", "filling": 1.0, "share_on_the_near_atoms": 0.94, "largest_shares": {"N261": 0.52, "O242": 0.3}}, {"eV": 3.71, "spin": "down", "filling": 0.0, "share_on_the_near_atoms": 0.79, "largest_shares": {"N261": 0.46, "O242": 0.17}}], "included_correction_for_periodic_images_eV": 0.21, "near_atoms_angstrom": {"N261": [-0.49, -0.46, -0.01], "O242": [0.34, 0.57, 0.28], "Hf171": [0.99, -1.18, 1.4], "Zn60": [-1.83, 0.56, -1.05], "O259": [-0.58, 1.65, -2.01], "Hf147": [1.09, 2.22, -1.02], "O182": [1.81, -2.07, -0.68], "O136": [2.82, -0.23, 0.96], "O255": [-2.04, -0.1, 2.33], "O63": [2.44, 1.02, -1.81], "O214": [0.85, -0.17, 3.14], "O89": [2.02, 2.46, 0.79], "Zn55": [3.11, -0.62, -0.96], "O190": [-0.64, -2.53, 2.14], "O82": [-0.58, -1.17, -3.26], "O72": [-3.35, -0.05], "Zn58": [0.38, 0.52, -3.56], "O213": [-3.25, -0.18, -2.29], "O252": [-2.13, 2.35, 2.7], "O90": [1.28, -3.35], "O97": [-0.35, 4.17, 2.04], "O113": [-2.07, 4.4, -0.78], "In23": [-0.78, 3.16, -3.72], "Hf178": [-2.4, 4.16, 1.3], "O132": [1.95, 0.61, -4.66], "O193": [-1.5, -4.82], "In28": [3.28, 2.02, -3.48], "O137": [-4.12, 3.05, 1.28], "In2": [1.68, 4.93, -3.09], "O88": [-2.8, 4.95, 3.01], "Zn48": [1.93, 1.87, -6.23], "O117": [-4.36, -5.42], "O80": [3.57, 2.61, -5.48], "O66": [0.5, 2.3, -7.44], "O65": [2.39, 0.33, -7.46]}}, "change of HSE06's formation energy in a cell of twice the area, eV": 0.08, "higher_forms_without_the_electronic_search": {"HSE06": [{"eV_higher": 0.3, "net_spin_moment_mu_B": 1, "new_bonds_angstrom": {"In2–O218": 2.21, "In5–O218": 2.2, "In5–O260": 2.48, "In21–O259": 2.32, "In23–O91": 2.32, "Zn55–O84": 2.2, "Zn55–O229": 2.19, "Zn58–O63": 1.97, "Zn60–O114": 2.0, "Hf144–O195": 2.26, "Hf147–N261": 2.3, "Hf171–N261": 2.19, "O259–N261": 1.33}, "broken_bonds_angstrom": {"In2–O91": 2.91, "In5–O195": 3.72, "In9–O218": 3.45, "Ga20–O218": 3.11, "In23–O259": 4.43, "In26–O211": 2.69, "In34–O114": 3.47, "Zn55–O63": 3.39, "Zn58–O259": 3.12, "Hf147–O259": 2.94, "Hf170–O229": 3.07}}, {"eV_higher": 0.35, "net_spin_moment_mu_B": 1, "new_bonds_angstrom": {"In2–O218": 2.24, "In5–O218": 2.22, "In21–O259": 2.33, "In23–O91": 2.28, "Zn58–O63": 2.06, "Zn60–O114": 1.98, "O136–Hf147": 2.8, "Hf144–O195": 2.26, "Hf147–N261": 2.28, "Hf171–N261": 2.2, "O259–N261": 1.33}, "broken_bonds_angstrom": {"In2–O91": 2.91, "In5–O195": 3.69, "In9–O218": 3.42, "Ga20–O218": 3.1, "In23–O259": 4.41, "In34–O114": 3.48, "Zn58–O259": 3.11, "Hf147–O259": 2.94, "Hf170–O229": 2.96}}], "r²SCAN": [{"net_spin_moment_mu_B": 1, "new_bonds_angstrom": {"In2–O218": 2.22, "In5–O218": 2.23, "In5–O260": 2.42, "In21–O259": 2.31, "In23–O91": 2.32, "Zn55–O84": 2.22, "Zn55–O229": 2.19, "Zn58–O63": 1.96, "Zn60–O114": 1.98, "Hf144–O195": 2.28, "Hf147–N261": 2.3, "Hf171–N261": 2.18, "O259–N261": 1.34}, "broken_bonds_angstrom": {"In2–O91": 2.93, "In5–O195": 3.72, "Ga20–O218": 3.06, "In23–O259": 4.41, "In26–O211": 2.72, "In34–O114": 3.45, "Zn55–O63": 3.35, "Zn58–O259": 3.12, "Hf147–O259": 2.94, "Hf170–O229": 3.07}}, {"eV_higher": 0.38, "net_spin_moment_mu_B": 1, "new_bonds_angstrom": {"In2–O218": 2.24, "In5–O218": 2.24, "In5–O260": 2.47, "In21–N261": 2.34, "In23–O91": 2.34, "Zn58–O63": 2.08, "Zn60–O114": 1.98, "O136–Hf147": 2.56, "Hf144–O195": 2.32, "Hf171–N261": 2.36, "O259–N261": 1.37}, "broken_bonds_angstrom": {"In2–O91": 2.87, "In5–O195": 3.69, "Ga20–O218": 3.05, "In23–O259": 3.98, "In26–O211": 2.88, "In34–O114": 3.48, "Zn58–O259": 2.78, "Hf170–O229": 3.06}}, {"eV_higher": 0.52, "net_spin_moment_mu_B": 1, "new_bonds_angstrom": {"In2–O218": 2.26, "In5–O218": 2.24, "In5–O260": 2.46, "In23–O91": 2.3, "Zn58–O63": 2.08, "Zn60–O114": 2.01, "Zn60–N261": 2.01, "O136–Hf147": 2.65, "Hf144–O195": 2.31, "Hf147–N261": 2.17, "Hf171–O259": 2.25, "O259–N261": 1.34}, "broken_bonds_angstrom": {"In2–O91": 2.85, "In5–O195": 3.68, "Ga20–O218": 3.03, "In23–O259": 5.39, "In26–O211": 2.85, "In34–O114": 3.48, "Zn58–O259": 3.7, "Zn60–O259": 2.87, "Hf147–O259": 3.35, "Hf170–O229": 2.98}}, {"eV_higher": 1.19, "net_spin_moment_mu_B": 1, "new_bonds_angstrom": {"In2–O218": 2.21, "In5–O218": 2.2, "In5–O260": 2.38, "In21–O259": 2.31, "In23–O91": 2.31, "Zn58–O63": 2.08, "Zn60–O255": 2.09, "Zn60–N261": 2.05, "Hf144–O195": 2.28, "Hf147–N261": 2.32, "Hf171–N261": 2.22, "O259–N261": 1.38}, "broken_bonds_angstrom": {"In2–O91": 2.94, "In5–O195": 3.74, "Ga20–O218": 3.02, "In23–O259": 4.46, "Zn58–O259": 2.89, "Hf147–O259": 2.97, "Hf170–O229": 2.95}}]}}, {"charge": "+1", "formation_energy_eV": {"HSE06": 3.54, "HISS": 3.38, "r²SCAN": 4.42}, "in_HSE06": {"net_spin_moment_mu_B": 0, "atoms": [{"atom": "N261", "bonds_angstrom": {"O242": 1.504, "Zn60": 1.962, "Hf171": 2.083, "Hf147": 2.301}, "bond_angles_degrees": [62.3, 77.4, 91.3, 99.3, 110.8, 152.0], "iao_charge": -0.75}, {"atom": "Zn60", "bonds_angstrom": {"O72": 1.918, "N261": 1.962, "O259": 2.001, "O213": 2.06}, "bond_angles_degrees": [77.9, 85.6, 108.4, 120.5, 131.7, 140.5], "iao_charge": 1.49, "iao_charge_in_the_clean_stack": 1.52}, {"atom": "O242", "bonds_angstrom": {"N261": 1.504, "Hf147": 2.083, "Hf171": 2.287}, "bond_angles_degrees": [62.7, 77.9, 111.3], "iao_charge": -0.54, "iao_charge_in_the_clean_stack": -0.89}, {"atom": "Hf178", "bonds_angstrom": {"O88": 1.934, "O137": 2.028, "O113": 2.121, "O97": 2.136, "O193": 2.227, "O252": 2.368, "O117": 2.403}, "iao_charge": 1.48, "iao_charge_in_the_clean_stack": 1.48}], "new_bonds_angstrom": {"Zn60–O213": 2.06, "Zn60–N261": 1.96, "Hf147–N261": 2.3, "Hf171–O242": 2.29, "Hf171–N261": 2.08, "O242–N261": 1.5}, "broken_bonds_angstrom": {"Zn60–O242": 2.66, "Hf178–O242": 3.96}, "largest_move_of_a_host_atom_angstrom": {"within 5 Å": 1.94, "beyond": 0.18}, "localised_orbitals": [{"eV": -0.03, "spin": "both", "filling": 1.0, "share_on_the_near_atoms": 0.89, "largest_shares": {"N261": 0.37, "O242": 0.17, "O259": 0.11, "Hf171": 0.07}}, {"eV": 0.39, "spin": "both", "filling": 1.0, "share_on_the_near_atoms": 0.91, "largest_shares": {"N261": 0.46, "O242": 0.26}}], "included_correction_for_periodic_images_eV": 0.06, "near_atoms_angstrom": {"N261": [-0.08, -0.05, -0.17], "O242": [0.0, 1.0, 0.91], "Hf171": [0.94, -1.04, 1.35], "Zn60": [-1.73, -1.05], "Hf147": [0.96, 1.94, -0.69], "O259": [-0.55, 1.73, -2.14], "O136": [2.68, -0.06, 0.88], "O182": [1.83, -2.11, -0.72], "O255": [-2.03, -0.14, 2.35], "O63": [2.35, -1.79], "Zn55": [3.06, -0.61, -1.02], "O190": [-0.66, -2.49, 2.06], "O214": [0.89, -0.21, 3.23], "O72": [-3.31, 0.89, -0.03], "O82": [-0.58, -1.21, -3.23], "O89": [2.2, 2.64, 0.8], "Zn58": [0.36, 0.5, -3.5], "O213": [-3.22, -0.2, -2.28], "O252": [-2.16, 2.31, 2.78], "O97": [-0.36, 4.08, 2.04], "O113": [-2.07, 4.4, -0.79], "Hf178": [-2.36, 4.15, 1.29], "O193": [-1.44, -4.86, 0.94], "O137": [-4.03, 2.99, 1.17], "O88": [-2.8, 4.92, 3.01], "O117": [-4.3, -5.45]}}, "change of HSE06's formation energy in a cell of twice the area, eV": 0.02, "higher_forms_without_the_electronic_search": {"HSE06": [{"eV_higher": 0.08, "net_spin_moment_mu_B": 2, "new_bonds_angstrom": {"Zn60–N261": 2.06, "Hf171–N261": 2.24}}], "r²SCAN": [{"eV_higher": 0.05, "net_spin_moment_mu_B": 0, "new_bonds_angstrom": {"Zn60–O213": 2.06, "Zn60–N261": 1.95, "Hf171–O242": 2.3, "Hf171–N261": 2.08, "O242–N261": 1.53}, "broken_bonds_angstrom": {"Zn60–O242": 2.65, "Hf178–O242": 3.94}}, {"net_spin_moment_mu_B": 0, "new_bonds_angstrom": {"In5–O260": 2.42, "Zn60–N261": 1.96, "Hf144–O195": 2.63, "Hf171–N261": 2.09, "O255–N261": 1.54}, "broken_bonds_angstrom": {"In5–O195": 3.26}}, {"eV_higher": 0.83, "net_spin_moment_mu_B": 0, "new_bonds_angstrom": {"In2–O218": 2.22, "In5–O218": 2.24, "In5–O260": 2.5, "In21–O259": 2.27, "In23–O91": 2.21, "Zn58–O63": 2.05, "Zn60–O114": 1.99, "O136–Hf147": 2.67, "Hf144–O195": 2.25, "Hf147–N261": 2.16, "Hf171–N261": 2.01, "O259–N261": 1.44}, "broken_bonds_angstrom": {"In2–O91": 2.99, "In5–O195": 3.72, "Ga20–O218": 3.09, "In23–O259": 4.16, "In26–O211": 2.98, "In34–O114": 3.45, "Zn58–O259": 2.88, "Hf170–O229": 2.95}}, {"eV_higher": 0.89, "net_spin_moment_mu_B": 0, "new_bonds_angstrom": {"In2–O218": 2.25, "In5–O218": 2.18, "In5–O260": 2.37, "In23–O91": 2.32, "Zn60–O255": 2.08, "Zn60–N261": 1.89, "Hf144–O195": 2.27, "Hf147–N261": 2.29, "Hf171–N261": 2.08, "O259–N261": 1.51}, "broken_bonds_angstrom": {"In2–O91": 2.84, "In5–O195": 3.71, "Ga20–O218": 2.99, "In23–O259": 3.63, "In26–O211": 2.69}}, {"eV_higher": 0.98, "net_spin_moment_mu_B": 0, "new_bonds_angstrom": {"In5–O218": 2.25, "Zn60–O255": 2.1, "Zn60–N261": 1.89, "Hf144–O195": 2.48, "Hf147–N261": 2.32, "Hf171–N261": 2.08, "O259–N261": 1.51}, "broken_bonds_angstrom": {"In5–O195": 3.16, "Ga20–O218": 2.43, "In23–O259": 3.64, "Zn60–O259": 2.31}}, {"eV_higher": 1.33, "net_spin_moment_mu_B": 0, "new_bonds_angstrom": {"In5–O218": 2.15, "Zn60–O255": 2.17, "Zn60–N261": 1.91, "Hf147–N261": 2.35, "O259–N261": 1.58}, "broken_bonds_angstrom": {"In9–O250": 2.97, "Ga20–O218": 2.7, "In23–O259": 2.86, "Zn60–O259": 2.49}}]}}, {"charge": "0", "formation_energy_eV": {"HSE06": 4.92, "HISS": 5.0, "r²SCAN": 4.84}, "in_HSE06": {"net_spin_moment_mu_B": 1, "atoms": [{"atom": "N261", "bonds_angstrom": {"Zn60": 1.979, "Hf171": 2.106, "Hf147": 2.374}, "bond_angles_degrees": [78.8, 123.6, 151.5], "iao_charge": -0.9}], "new_bonds_angstrom": {"Zn60–N261": 1.98, "Hf147–N261": 2.37, "Hf171–N261": 2.11}, "largest_move_of_a_host_atom_angstrom": {"within 5 Å": 0.17, "beyond": 0.06}, "hirshfeld_spins": {"N261": 0.79}, "hyperfine_couplings_MHz": [{"atom": "N261", "isotope": "N-14", "isotropic": 23.9, "principal_values": [-15.2, -13.6, 100.5]}, {"atom": "Zn60", "isotope": "Zn-67", "isotropic": -26.1, "principal_values": [-29.1, -26.9, -22.3]}, {"atom": "Hf171", "isotope": "Hf-177", "isotropic": -24.6, "principal_values": [-27.2, -26.9, -19.8]}, {"atom": "O242", "isotope": "O-17", "isotropic": -14.1, "principal_values": [-25.5, -8.5, -8.4]}], "localised_orbitals": [{"eV": -0.28, "spin": "up", "filling": 1.0, "share_on_the_near_atoms": 0.68, "largest_shares": {"N261": 0.23, "O242": 0.2, "O259": 0.09, "Zn60": 0.05}}, {"eV": -0.19, "spin": "up", "filling": 1.0, "share_on_the_near_atoms": 0.81, "largest_shares": {"N261": 0.51, "O136": 0.09}}, {"eV": -0.11, "spin": "down", "filling": 1.0, "share_on_the_near_atoms": 0.77, "largest_shares": {"N261": 0.35, "O259": 0.13, "O242": 0.1, "Zn60": 0.08}}, {"eV": 0.19, "spin": "down", "filling": 1.0, "share_on_the_near_atoms": 0.89, "largest_shares": {"N261": 0.6}}, {"eV": 3.29, "spin": "down", "filling": 0.0, "share_on_the_near_atoms": 0.84, "largest_shares": {"N261": 0.58}}], "included_correction_for_periodic_images_eV": 0.0, "near_atoms_angstrom": {"N261": [0.0, 0.0, 0.0], "Zn60": [-1.66, -0.77], "Hf171": [-1.2, 1.41], "Hf147": [0.75, 2.15, -0.66], "O242": [-0.97, 2.53, 0.33], "O259": [-0.58, 1.69, -2.23], "O182": [1.83, -2.1, -0.7], "O136": [2.73, -0.18, 0.97], "O255": [-1.93, -0.17, 2.33], "O63": [2.19, 1.12, -1.78], "Zn55": [2.97, -0.5, -1.0], "O214": [0.89, -0.2, 3.15], "O89": [2.04, 2.48, 0.89], "O190": [-0.61, -2.6, 2.09], "O72": [-3.36, 0.67, 0.04], "O82": [-0.59, -1.18, -3.26], "Zn58": [0.35, 0.52, -3.51]}}, "change of HSE06's formation energy in a cell of twice the area, eV": 0.0, "higher_forms_without_the_electronic_search": {"HSE06": [{"eV_higher": 0.2, "net_spin_moment_mu_B": 1, "new_bonds_angstrom": {"In21–N261": 2.38, "Zn60–N261": 1.98, "Hf171–N261": 2.2}}], "r²SCAN": [{"eV_higher": 0.17, "net_spin_moment_mu_B": 1, "new_bonds_angstrom": {"In21–N261": 2.4, "Zn60–N261": 1.96, "Hf171–N261": 2.19}}, {"eV_higher": 0.26, "net_spin_moment_mu_B": 1, "new_bonds_angstrom": {"Zn60–O213": 2.14, "Zn60–N261": 1.94, "Hf147–N261": 2.37, "Hf171–N261": 2.12, "Hf172–O242": 2.39}, "broken_bonds_angstrom": {"Zn60–O242": 3.12, "Hf172–O201": 3.1}}]}}, {"charge": "−1", "formation_energy_eV": {"HSE06": 7.07, "HISS": 7.83, "r²SCAN": 6.13}, "in_HSE06": {"net_spin_moment_mu_B": 0, "atoms": [{"atom": "N261", "bonds_angstrom": {"Zn60": 1.924, "Hf171": 1.937, "Hf147": 2.162}, "bond_angles_degrees": [81.8, 127.6, 144.5], "iao_charge": -1.12}], "new_bonds_angstrom": {"Zn60–N261": 1.92, "Hf147–N261": 2.16, "Hf171–N261": 1.94}, "largest_move_of_a_host_atom_angstrom": {"beyond": 0.09}, "localised_orbitals": [{"eV": 0.2, "spin": "both", "filling": 1.0, "share_on_the_near_atoms": 0.78, "largest_shares": {"N261": 0.37, "O259": 0.11, "O242": 0.1, "Zn60": 0.07}}, {"eV": 0.39, "spin": "both", "filling": 1.0, "share_on_the_near_atoms": 0.88, "largest_shares": {"N261": 0.55, "O136": 0.09}}, {"eV": 1.08, "spin": "both", "filling": 1.0, "share_on_the_near_atoms": 0.94, "largest_shares": {"N261": 0.64}}], "included_correction_for_periodic_images_eV": 0.05, "near_atoms_angstrom": {"N261": [0.09, 0.11, 0.0], "Zn60": [-1.6, 0.79, -0.61], "Hf171": [0.94, -1.08, 1.28], "Hf147": [2.06, -0.63], "O259": [-0.59, 1.71, -2.22], "O242": [-0.97, 2.68, 0.29], "O182": [1.87, -2.14, -0.66], "O136": [2.75, 0.96], "O255": [-1.96, -0.19, 2.34], "O63": [2.24, 1.15, -1.81], "Zn55": [2.95, -0.49], "O214": [0.88, -0.17, 3.15], "O190": [-0.59, -2.59, 2.06], "O89": [2.07, 2.52, 0.89], "O72": [-3.35, 0.67, 0.04], "O82": [-0.59, -1.18, -3.25], "Zn58": [0.36, -3.47]}}, "change of HSE06's formation energy in a cell of twice the area, eV": -0.05, "higher_forms_without_the_electronic_search": {"r²SCAN": [{"eV_higher": 0.04, "net_spin_moment_mu_B": 0, "new_bonds_angstrom": {"Zn57–O113": 2.2, "Zn60–O213": 2.17, "Zn60–N261": 1.92, "Hf144–O242": 2.38, "Hf147–N261": 2.15, "Hf171–N261": 1.97}, "broken_bonds_angstrom": {"Zn60–O242": 3.05}}, {"eV_higher": 0.08, "net_spin_moment_mu_B": 0, "new_bonds_angstrom": {"Zn60–O213": 2.17, "Zn60–N261": 1.9, "Hf147–N261": 2.15, "Hf171–N261": 1.97, "Hf172–O242": 2.29}, "broken_bonds_angstrom": {"Zn60–O242": 3.24, "Hf172–O201": 3.13}}, {"eV_higher": 0.28, "net_spin_moment_mu_B": 0, "new_bonds_angstrom": {"In21–N261": 2.22, "Zn60–N261": 1.92, "Hf171–N261": 2.0}, "broken_bonds_angstrom": {"In21–O227": 2.74}}]}}], "to_add_to_HSE06's_formation_energies_eV": {"with O from amorphous HfO₂ that is in equilibrium with the element Hf": -5.2}, "agreement_of_the_functionals": {"formation_energies_of_one_sign": "4 of 7"}, "run_times": ["r²SCAN relaxation in our DFT code (260 atoms): 135 s on 16 vCPUs (AMD EPYC).", "search of the defect's forms with the learned potential PET-MAD, 2 runs (260 atoms): 197 to 230 s each on 16 vCPUs (AMD EPYC, Intel Xeon).", "r²SCAN single point with a search for lower states in our DFT code (260 atoms): 209 s on 32 vCPUs (AMD EPYC).", "r²SCAN rough single points on the proposed forms in our DFT code, 5 runs (260 atoms): 71 to 729 s each on 16 vCPUs (AMD EPYC 9755, Intel Xeon 6975P-C, Intel Xeon Platinum 8259CL).", "r²SCAN relaxation in our DFT code, 58 runs (260 atoms): 14 to 68 s each on one H100.", "relaxations with a learned potential, and not DFT, 13 runs (260 atoms): 9 to 20 s each on one shared H100.", "r²SCAN single point with a search for lower states in our DFT code, 9 runs (260 atoms): 18 to 41 s each on one H100.", "HSE06 relaxation in our DFT code (260 atoms): 35 s on one H200.", "HSE06 single point with a search for lower states in our DFT code (260 atoms): 1,199 s on 32 vCPUs (AMD EPYC).", "HSE06 relaxation in our DFT code, 22 runs (260 to 520 atoms): 26 to 180 s each on one H100.", "HSE06 single point with a search for lower states in our DFT code, 16 runs (260 atoms): 59 to 389 s each on one H100.", "HISS single point with a search for lower states in our DFT code, 7 runs (260 atoms): 74 to 189 s each on one H100.", "HISS single point with a search for lower states in our DFT code (260 atoms): 1,479 s on 32 vCPUs (AMD EPYC).", "TASK single point with a search for lower states in our DFT code, 7 runs (260 atoms): 19 to 38 s each on one H100.", "TASK single point with a search for lower states in our DFT code (260 atoms): 177 s on 32 vCPUs (AMD EPYC)."]}